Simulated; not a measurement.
{"material": "amorphous Nb₀.₉Sc₀.₁O₂.₄ on 4H-SiC", "family": "amorphous insulators on GaN and silicon carbide", "design": {"channel": "4H-SiC", "host": "Nb", "guest": "Sc", "share": 0.1, "nitrogen": 0}, "what": "one periodic stack of amorphous Nb₀.₉Sc₀.₁O₂.₄ and 4H-SiC(0001), with two interfaces", "formula": "Nb25Sc3C120H24O79Si120", "method": "Quenched from the melt with the learned potential PET-MAD, and partly relaxed in r²SCAN with the channel's inner planes held. The barriers use this stack's line-up, HSE06 edges for the channel, and dielectric-dependent PBE0 edges for the vibrating glass. The channel is two mirrored halves, whose backs are capped with hydrogen and face each other across a gap.", "check_against_measurements": {"summary": "Barriers for holes were compared with 18 photoemission values from three groups, mostly of simple oxides on GaN. A change of insulator within one group's values was 0.63 eV off, against 1.03 eV for predicting no change, but among the metal oxides alone it was hardly better than predicting no change. Barriers for electrons failed the same check (1.6 eV off, no better than no change), and oxynitrides, the interface's own dipole and the other properties are unchecked.", "properties": {"barrier for holes": {"bar": "missed, with an error in a change of 0.63 eV, where 0.5 was allowed and predicting no change gives 1.03", "least_change_taken_as_resolved": "0.65 eV"}}, "failed": {"barrier for electrons": "an error in a change of 1.63 eV, against a bar of 0.50 and 1.60 for predicting no change"}}, "known_limit": "Against 12 measured cases on GaN and SiC, ten of this method's conduction edges were within about 0.8 eV, as often high as low. MgO's was about 3 eV too low, and that of an oxide of Al and Ti 1.5 eV too high. So a change in the barrier for electrons between insulators was no better than predicting none.", "caveats": ["By our own rule, a cell is partly crystallised if its cations' strongest Bragg peak is over half a perfect crystal's. Glassy ones have 0.15 to 0.4 of it, and some lie between.", "The hybrid's gaps of these glasses can miss those of real films by about 2 eV either way. Silica's is 9.9 eV against a measured 8.9 (Afanas'ev and Stesmans, 2000), and MgO's barriers on GaN are 2.3 eV for holes and 0.1 for electrons, against a measured 1.2 and 2.8 (Supardan and colleagues, 2019)."], "quench_ps": 13.8, "partly_crystallised": false, "strongest_bragg_peak_of_the_cations": 0.347, "barriers_ev": {"electrons": -0.425, "holes": 2.715}, "r2scan_gap_at_one_k_point_ev": 1.611, "largest_force_left_ev_angstrom": 0.468, "structure_from_learned_potential": {"lattice_angstrom": [[9.228, 5.328, 0.0], [-9.228, 5.328, 0.0], [0.0, 0.0, 49.018]], "sites_fractional": [["Si", 0.9989, 0.5044, 0.5594], ["Si", 0.1684, 0.8414, 0.5576], ["Si", 0.999, 0.0041, 0.5579], ["Si", 0.1633, 0.3345, 0.5587], ["Si", 0.3317, 0.6698, 0.5586], ["Si", 0.3317, 0.1729, 0.5606], ["Si", 0.4963, 0.5013, 0.5601], ["Si", 0.6648, 0.838, 0.5591], ["Si", 0.5008, 0.0027, 0.5591], ["Si", 0.6677, 0.3377, 0.5593], ["Si", 0.8401, 0.6747, 0.5604], ["Si", 0.8327, 0.1705, 0.5585], ["C", 0.1644, 0.6702, 0.5462], ["C", 0.3365, 0.0074, 0.5467], ["C", 0.1659, 0.1696, 0.5458], ["C", 0.3311, 0.5013, 0.5462], ["C", 0.4989, 0.8359, 0.5457], ["C", 0.5006, 0.3367, 0.547], ["C", 0.6673, 0.6695, 0.5483], ["C", 0.832, 0.0032, 0.5457], ["C", 0.6667, 0.1706, 0.5463], ["C", 0.8334, 0.5046, 0.5466], ["C", 0.0005, 0.8389, 0.5454], ["C", 0.999, 0.3377, 0.5463], ["Si", 0.1659, 0.6669, 0.5078], ["Si", 0.3342, 0.0018, 0.508], ["Si", 0.1668, 0.1671, 0.5077], ["Si", 0.333, 0.4999, 0.5079], ["Si", 0.4998, 0.8338, 0.5076], ["Si", 0.5, 0.3338, 0.5083], ["Si", 0.6667, 0.6668, 0.5086], ["Si", 0.8329, 0.0004, 0.5075], ["Si", 0.6665, 0.1673, 0.5078], ["Si", 0.8332, 0.5009, 0.508], ["Si", 0.9997, 0.8341, 0.5074], ["Si", 0.9999, 0.3342, 0.5078], ["C", 0.1667, 0.5, 0.495], ["C", 0.3333, 0.8333, 0.495], ["C", 0.1667, 1.0, 0.495], ["C", 0.3333, 0.3333, 0.495], ["C", 0.5, 0.6667, 0.495], ["C", 0.5, 0.1667, 0.495], ["C", 0.6667, 0.5, 0.495], ["C", 0.8333, 0.8333, 0.495], ["C", 0.6667, 1.0, 0.495], ["C", 0.8333, 0.3333, 0.495], ["C", 0.0, 0.6667, 0.495], ["C", 0.0, 0.1667, 0.495], ["Si", 0.1667, 0.5, 0.4563], ["Si", 0.3333, 0.8333, 0.4563], ["Si", 0.1667, 1.0, 0.4563], ["Si", 0.3333, 0.3333, 0.4563], ["Si", 0.5, 0.6667, 0.4563], ["Si", 0.5, 0.1667, 0.4563], ["Si", 0.6667, 0.5, 0.4563], ["Si", 0.8333, 0.8333, 0.4563], ["Si", 0.6667, 1.0, 0.4563], ["Si", 0.8333, 0.3333, 0.4563], ["Si", 0.0, 0.6667, 0.4563], ["Si", 0.0, 0.1667, 0.4563], ["C", 0.1667, 0.6667, 0.4435], ["C", 0.3333, 0.0, 0.4435], ["C", 0.1667, 0.1667, 0.4435], ["C", 0.3333, 0.5, 0.4435], ["C", 0.5, 0.8333, 0.4435], ["C", 0.5, 0.3333, 0.4435], ["C", 0.6667, 0.6667, 0.4435], ["C", 0.8333, 0.0, 0.4435], ["C", 0.6667, 0.1667, 0.4435], ["C", 0.8333, 0.5, 0.4435], ["C", 0.0, 0.8333, 0.4435], ["C", 0.0, 0.3333, 0.4435], ["Si", 0.1667, 0.6667, 0.405], ["Si", 0.3333, 0.0, 0.405], ["Si", 0.1667, 0.1667, 0.405], ["Si", 0.3333, 0.5, 0.405], ["Si", 0.5, 0.8333, 0.405], ["Si", 0.5, 0.3333, 0.405], ["Si", 0.6667, 0.6667, 0.405], ["Si", 0.8333, 0.0, 0.405], ["Si", 0.6667, 0.1667, 0.405], ["Si", 0.8333, 0.5, 0.405], ["Si", 0.0, 0.8333, 0.405], ["Si", 0.0, 0.3333, 0.405], ["C", 1.0, 0.5, 0.3922], ["C", 0.1667, 0.8333, 0.3922], ["C", 0.0, 0.0, 0.3922], ["C", 0.1667, 0.3333, 0.3922], ["C", 0.3333, 0.6667, 0.3922], ["C", 0.3333, 0.1667, 0.3922], ["C", 0.5, 0.5, 0.3922], ["C", 0.6667, 0.8333, 0.3922], ["C", 0.5, 1.0, 0.3922], ["C", 0.6667, 0.3333, 0.3922], ["C", 0.8333, 0.6667, 0.3922], ["C", 0.8333, 0.1667, 0.3922], ["Si", 1.0, 0.5, 0.3536], ["Si", 0.1667, 0.8333, 0.3536], ["Si", 0.0, 0.0, 0.3536], ["Si", 0.1667, 0.3333, 0.3536], ["Si", 0.3333, 0.6667, 0.3536], ["Si", 0.3333, 0.1667, 0.3536], ["Si", 0.5, 0.5, 0.3536], ["Si", 0.6667, 0.8333, 0.3536], ["Si", 0.5, 1.0, 0.3536], ["Si", 0.6667, 0.3333, 0.3536], ["Si", 0.8333, 0.6667, 0.3536], ["Si", 0.8333, 0.1667, 0.3536], ["C", 0.1667, 0.6667, 0.3407], ["C", 0.3333, 0.0, 0.3407], ["C", 0.1667, 0.1667, 0.3407], ["C", 0.3333, 0.5, 0.3407], ["C", 0.5, 0.8333, 0.3407], ["C", 0.5, 0.3333, 0.3407], ["C", 0.6667, 0.6667, 0.3407], ["C", 0.8333, 0.0, 0.3407], ["C", 0.6667, 0.1667, 0.3407], ["C", 0.8333, 0.5, 0.3407], ["C", 0.0, 0.8333, 0.3407], ["C", 0.0, 0.3333, 0.3407], ["H", 0.1667, 0.6667, 0.3189], ["H", 0.3333, 0.0, 0.3189], ["H", 0.1667, 0.1667, 0.3189], ["H", 0.3333, 0.5, 0.3189], ["H", 0.5, 0.8333, 0.3189], ["H", 0.5, 0.3333, 0.3189], ["H", 0.6667, 0.6667, 0.3189], ["H", 0.8333, 0.0, 0.3189], ["H", 0.6667, 0.1667, 0.3189], ["H", 0.8333, 0.5, 0.3189], ["H", 0.0, 0.8333, 0.3189], ["H", 0.0, 0.3333, 0.3189], ["Si", 0.9969, 0.5007, 0.9995], ["Si", 0.1692, 0.8329, 0.9992], ["Si", 0.0002, 0.004, 0.9994], ["Si", 0.1666, 0.3337, 0.0016], ["Si", 0.33, 0.6647, 0.0021], ["Si", 0.3263, 0.1659, 0.999], ["Si", 0.5016, 0.5069, 0.998], ["Si", 0.6697, 0.8354, 0.0], ["Si", 0.4988, 0.9978, 0.9998], ["Si", 0.6661, 0.3326, 0.0001], ["Si", 0.8347, 0.6658, 0.9997], ["Si", 0.8326, 0.1636, 0.9991], ["C", 0.1636, 0.6659, 0.0135], ["C", 0.3335, 0.0018, 0.0121], ["C", 0.1645, 0.1665, 0.0139], ["C", 0.3345, 0.5003, 0.0132], ["C", 0.5006, 0.8328, 0.0131], ["C", 0.4977, 0.3348, 0.0107], ["C", 0.6684, 0.6679, 0.0123], ["C", 0.8339, 0.0004, 0.0133], ["C", 0.6658, 0.1654, 0.0119], ["C", 0.8309, 0.4989, 0.0135], ["C", 0.0018, 0.8353, 0.0112], ["C", 0.9979, 0.3332, 0.0122], ["Si", 0.1656, 0.6665, 0.0515], ["Si", 0.3333, 0.0004, 0.0509], ["Si", 0.1661, 0.1661, 0.0516], ["Si", 0.3341, 0.5, 0.0515], ["Si", 0.5005, 0.8336, 0.0514], ["Si", 0.4995, 0.3339, 0.0505], ["Si", 0.6668, 0.6666, 0.051], ["Si", 0.8337, 0.0002, 0.0513], ["Si", 0.6666, 0.1664, 0.051], ["Si", 0.8329, 0.4999, 0.0514], ["Si", 0.0004, 0.8338, 0.0507], ["Si", 0.9992, 0.3331, 0.051], ["C", 0.1667, 0.5, 0.0641], ["C", 0.3333, 0.8333, 0.0641], ["C", 0.1667, 1.0, 0.0641], ["C", 0.3333, 0.3333, 0.0641], ["C", 0.5, 0.6667, 0.0641], ["C", 0.5, 0.1667, 0.0641], ["C", 0.6667, 0.5, 0.0641], ["C", 0.8333, 0.8333, 0.0641], ["C", 0.6667, 1.0, 0.0641], ["C", 0.8333, 0.3333, 0.0641], ["C", 0.0, 0.6667, 0.0641], ["C", 0.0, 0.1667, 0.0641], ["Si", 0.1667, 0.5, 0.1027], ["Si", 0.3333, 0.8333, 0.1027], ["Si", 0.1667, 1.0, 0.1027], ["Si", 0.3333, 0.3333, 0.1027], ["Si", 0.5, 0.6667, 0.1027], ["Si", 0.5, 0.1667, 0.1027], ["Si", 0.6667, 0.5, 0.1027], ["Si", 0.8333, 0.8333, 0.1027], ["Si", 0.6667, 1.0, 0.1027], ["Si", 0.8333, 0.3333, 0.1027], ["Si", 0.0, 0.6667, 0.1027], ["Si", 0.0, 0.1667, 0.1027], ["C", 0.1667, 0.6667, 0.1156], ["C", 0.3333, 0.0, 0.1156], ["C", 0.1667, 0.1667, 0.1156], ["C", 0.3333, 0.5, 0.1156], ["C", 0.5, 0.8333, 0.1156], ["C", 0.5, 0.3333, 0.1156], ["C", 0.6667, 0.6667, 0.1156], ["C", 0.8333, 0.0, 0.1156], ["C", 0.6667, 0.1667, 0.1156], ["C", 0.8333, 0.5, 0.1156], ["C", 0.0, 0.8333, 0.1156], ["C", 0.0, 0.3333, 0.1156], ["Si", 0.1667, 0.6667, 0.1541], ["Si", 0.3333, 0.0, 0.1541], ["Si", 0.1667, 0.1667, 0.1541], ["Si", 0.3333, 0.5, 0.1541], ["Si", 0.5, 0.8333, 0.1541], ["Si", 0.5, 0.3333, 0.1541], ["Si", 0.6667, 0.6667, 0.1541], ["Si", 0.8333, 0.0, 0.1541], ["Si", 0.6667, 0.1667, 0.1541], ["Si", 0.8333, 0.5, 0.1541], ["Si", 0.0, 0.8333, 0.1541], ["Si", 0.0, 0.3333, 0.1541], ["C", 1.0, 0.5, 0.1668], ["C", 0.1667, 0.8333, 0.1668], ["C", 0.0, 0.0, 0.1668], ["C", 0.1667, 0.3333, 0.1668], ["C", 0.3333, 0.6667, 0.1668], ["C", 0.3333, 0.1667, 0.1668], ["C", 0.5, 0.5, 0.1668], ["C", 0.6667, 0.8333, 0.1668], ["C", 0.5, 1.0, 0.1668], ["C", 0.6667, 0.3333, 0.1668], ["C", 0.8333, 0.6667, 0.1668], ["C", 0.8333, 0.1667, 0.1668], ["Si", 1.0, 0.5, 0.2055], ["Si", 0.1667, 0.8333, 0.2055], ["Si", 0.0, 0.0, 0.2055], ["Si", 0.1667, 0.3333, 0.2055], ["Si", 0.3333, 0.6667, 0.2055], ["Si", 0.3333, 0.1667, 0.2055], ["Si", 0.5, 0.5, 0.2055], ["Si", 0.6667, 0.8333, 0.2055], ["Si", 0.5, 1.0, 0.2055], ["Si", 0.6667, 0.3333, 0.2055], ["Si", 0.8333, 0.6667, 0.2055], ["Si", 0.8333, 0.1667, 0.2055], ["C", 0.1667, 0.6667, 0.2183], ["C", 0.3333, 0.0, 0.2183], ["C", 0.1667, 0.1667, 0.2183], ["C", 0.3333, 0.5, 0.2183], ["C", 0.5, 0.8333, 0.2183], ["C", 0.5, 0.3333, 0.2183], ["C", 0.6667, 0.6667, 0.2183], ["C", 0.8333, 0.0, 0.2183], ["C", 0.6667, 0.1667, 0.2183], ["C", 0.8333, 0.5, 0.2183], ["C", 0.0, 0.8333, 0.2183], ["C", 0.0, 0.3333, 0.2183], ["H", 0.1667, 0.6667, 0.2402], ["H", 0.3333, 0.0, 0.2402], ["H", 0.1667, 0.1667, 0.2402], ["H", 0.3333, 0.5, 0.2402], ["H", 0.5, 0.8333, 0.2402], ["H", 0.5, 0.3333, 0.2402], ["H", 0.6667, 0.6667, 0.2402], ["H", 0.8333, 0.0, 0.2402], ["H", 0.6667, 0.1667, 0.2402], ["H", 0.8333, 0.5, 0.2402], ["H", 0.0, 0.8333, 0.2402], ["H", 0.0, 0.3333, 0.2402], ["O", 0.8973, 0.5986, 0.639], ["O", 0.1937, 0.8304, 0.966], ["O", 0.6764, 0.3361, 0.9661], ["O", 0.9224, 0.8958, 0.8052], ["Nb", 0.7725, 0.2552, 0.6769], ["Nb", 0.821, 0.0028, 0.9388], ["O", 0.8365, 0.6527, 0.9662], ["Nb", 0.0103, 0.8864, 0.8394], ["Sc", 0.8792, 0.0542, 0.7198], ["O", 0.3777, 0.3545, 0.7069], ["O", 0.7059, 0.0569, 0.9147], ["Nb", 0.9778, 0.1407, 0.6167], ["O", 0.6848, 0.8429, 0.9667], ["O", 0.8959, 0.3072, 0.6414], ["O", 0.7557, 0.8197, 0.9203], ["O", 0.836, 0.1715, 0.5921], ["O", 0.0653, 0.2447, 0.7257], ["O", 0.1919, 0.0662, 0.8267], ["O", 0.483, 0.5408, 0.9002], ["O", 0.1364, 0.2034, 0.6382], ["Nb", 0.0935, 0.9441, 0.6849], ["O", 0.1738, 0.3318, 0.9684], ["O", 0.451, 0.9091, 0.8637], ["O", 0.7017, 0.3777, 0.6533], ["O", 0.5008, 0.8188, 0.6409], ["O", 0.1912, 0.0645, 0.718], ["O", 0.3264, 0.6713, 0.591], ["O", 0.6816, 0.5146, 0.9227], ["O", 0.9407, 0.9733, 0.6904], ["O", 0.8113, 0.0232, 0.637], ["O", 0.8484, 0.3905, 0.8303], ["Nb", 0.5793, 0.063, 0.8888], ["O", 0.0392, 0.9113, 0.6445], ["O", 0.8043, 0.939, 0.7528], ["Nb", 0.8098, 0.4895, 0.944], ["O", 0.1693, 0.8611, 0.5903], ["O", 0.9805, 0.5034, 0.9667], ["O", 0.6094, 0.6322, 0.7564], ["O", 0.3944, 0.9452, 0.911], ["O", 0.1721, 0.7393, 0.6377], ["Nb", 0.0437, 0.7806, 0.6207], ["O", 0.021, 0.7551, 0.6923], ["O", 0.6837, 0.6174, 0.804], ["O", 0.873, 0.6922, 0.593], ["O", 0.3241, 0.2493, 0.9162], ["O", 0.2946, 0.1605, 0.9662], ["O", 0.1727, 0.3958, 0.92], ["O", 0.1838, 0.6925, 0.9169], ["O", 0.9238, 0.9405, 0.8618], ["O", 0.0162, 0.2253, 0.8198], ["O", 0.5146, 0.0025, 0.5923], ["O", 0.5076, 0.5334, 0.9646], ["Nb", 0.4689, 0.3615, 0.8882], ["O", 0.6462, 0.4693, 0.8611], ["O", 0.324, 0.1927, 0.5932], ["Nb", 0.268, 0.8015, 0.8806], ["O", 0.4709, 0.7469, 0.9271], ["O", 0.309, 0.4877, 0.638], ["Nb", 0.328, 0.3505, 0.6191], ["O", 0.2963, 0.0305, 0.6691], ["Nb", 0.5491, 0.4872, 0.7261], ["Nb", 0.8096, 0.7932, 0.7734], ["O", 0.4711, 0.4856, 0.5931], ["Nb", 0.7427, 0.4995, 0.8301], ["O", 0.0018, 0.0233, 0.9657], ["Nb", 0.5783, 0.6544, 0.9314], ["Nb", 0.3419, 0.8164, 0.9454], ["O", 0.9141, 0.6751, 0.8352], ["O", 0.5575, 0.2214, 0.8892], ["Nb", 0.8295, 0.4147, 0.6208], ["O", 0.0012, 0.334, 0.8744], ["O", 0.7203, 0.1119, 0.8577], ["Nb", 0.1832, 0.2122, 0.8092], ["O", 0.4356, 0.3126, 0.6449], ["O", 0.919, 0.7475, 0.7556], ["O", 0.4861, 0.9752, 0.9663], ["O", 0.5942, 0.1089, 0.6437], ["O", 0.3602, 0.3868, 0.8074], ["O", 0.1475, 0.3183, 0.5923], ["O", 0.5801, 0.2164, 0.693], ["Nb", 0.2267, 0.2397, 0.7344], ["O", 0.8842, 0.4221, 0.6952], ["Sc", 0.3051, 0.6652, 0.6295], ["Nb", 0.0935, 0.4855, 0.9031], ["O", 0.3714, 0.4117, 0.7554], ["Nb", 0.4782, 0.1775, 0.6607], ["Sc", 0.8419, 0.5725, 0.6804], ["O", 0.6826, 0.5809, 0.6987], ["Nb", 0.1775, 0.2082, 0.9415], ["O", 0.9075, 0.4478, 0.9147], ["O", 0.9917, 0.013, 0.5918], ["O", 0.8265, 0.1411, 0.9659], ["O", 0.6841, 0.3433, 0.5933], ["O", 0.5944, 0.3846, 0.7503], ["O", 0.1522, 0.8591, 0.8648], ["Nb", 0.6241, 0.9637, 0.6196], ["O", 0.9845, 0.499, 0.5934], ["O", 0.7645, 0.106, 0.6961], ["O", 0.0, 0.1091, 0.9205], ["O", 0.164, 0.1622, 0.7731], ["Nb", 0.5298, 0.4543, 0.7842], ["O", 0.3468, 0.3084, 0.8618], ["O", 0.1973, 0.6075, 0.8707], ["Nb", 0.8936, 0.2571, 0.8444], ["O", 0.601, 0.3531, 0.8042], ["O", 0.3218, 0.6672, 0.969], ["O", 0.662, 0.857, 0.5921]]}, "structure_after_r2scan": {"lattice_angstrom": [[9.228, 5.328, 0.0], [-9.228, 5.328, 0.0], [0.0, 0.0, 49.018]], "sites_fractional": [["Si", 0.9996, 0.5026, 0.5585], ["Si", 0.1684, 0.8378, 0.558], ["Si", 0.9974, 0.0024, 0.5581], ["Si", 0.1638, 0.3319, 0.5594], ["Si", 0.3322, 0.6665, 0.5588], ["Si", 0.3305, 0.1677, 0.5596], ["Si", 0.496, 0.497, 0.5604], ["Si", 0.6654, 0.8352, 0.5592], ["Si", 0.5012, 0.9996, 0.5598], ["Si", 0.6666, 0.3344, 0.5584], ["Si", 0.8398, 0.6721, 0.5605], ["Si", 0.832, 0.1705, 0.5586], ["C", 0.1659, 0.6684, 0.5462], ["C", 0.3364, 0.0034, 0.5469], ["C", 0.1649, 0.1672, 0.546], ["C", 0.3315, 0.4985, 0.5467], ["C", 0.4992, 0.8335, 0.5461], ["C", 0.4996, 0.3336, 0.5468], ["C", 0.6668, 0.6666, 0.5486], ["C", 0.831, 0.0022, 0.5461], ["C", 0.6652, 0.1673, 0.5463], ["C", 0.8331, 0.5024, 0.5464], ["C", 0.0009, 0.8376, 0.5459], ["C", 0.0, 0.3356, 0.5464], ["Si", 0.1663, 0.6666, 0.5077], ["Si", 0.3343, 0.0009, 0.508], ["Si", 0.1663, 0.1667, 0.5077], ["Si", 0.3329, 0.4992, 0.508], ["Si", 0.4999, 0.8335, 0.5078], ["Si", 0.4998, 0.3333, 0.508], ["Si", 0.6665, 0.6662, 0.5086], ["Si", 0.8326, 0.0004, 0.5077], ["Si", 0.6661, 0.1664, 0.5077], ["Si", 0.8332, 0.5007, 0.5078], ["Si", 1.0, 0.8341, 0.5076], ["Si", 0.0002, 0.3337, 0.5077], ["C", 0.1667, 0.5, 0.495], ["C", 0.3333, 0.8333, 0.495], ["C", 0.1667, 1.0, 0.495], ["C", 0.3333, 0.3333, 0.495], ["C", 0.5, 0.6667, 0.495], ["C", 0.5, 0.1667, 0.495], ["C", 0.6667, 0.5, 0.495], ["C", 0.8333, 0.8333, 0.495], ["C", 0.6667, 1.0, 0.495], ["C", 0.8333, 0.3333, 0.495], ["C", 0.0, 0.6667, 0.495], ["C", 0.0, 0.1667, 0.495], ["Si", 0.1667, 0.5, 0.4563], ["Si", 0.3333, 0.8333, 0.4563], ["Si", 0.1667, 1.0, 0.4563], ["Si", 0.3333, 0.3333, 0.4563], ["Si", 0.5, 0.6667, 0.4563], ["Si", 0.5, 0.1667, 0.4563], ["Si", 0.6667, 0.5, 0.4563], ["Si", 0.8333, 0.8333, 0.4563], ["Si", 0.6667, 1.0, 0.4563], ["Si", 0.8333, 0.3333, 0.4563], ["Si", 0.0, 0.6667, 0.4563], ["Si", 0.0, 0.1667, 0.4563], ["C", 0.1667, 0.6667, 0.4435], ["C", 0.3333, 0.0, 0.4435], ["C", 0.1667, 0.1667, 0.4435], ["C", 0.3333, 0.5, 0.4435], ["C", 0.5, 0.8333, 0.4435], ["C", 0.5, 0.3333, 0.4435], ["C", 0.6667, 0.6667, 0.4435], ["C", 0.8333, 0.0, 0.4435], ["C", 0.6667, 0.1667, 0.4435], ["C", 0.8333, 0.5, 0.4435], ["C", 0.0, 0.8333, 0.4435], ["C", 0.0, 0.3333, 0.4435], ["Si", 0.1667, 0.6667, 0.405], ["Si", 0.3333, 0.0, 0.405], ["Si", 0.1667, 0.1667, 0.405], ["Si", 0.3333, 0.5, 0.405], ["Si", 0.5, 0.8333, 0.405], ["Si", 0.5, 0.3333, 0.405], ["Si", 0.6667, 0.6667, 0.405], ["Si", 0.8333, 0.0, 0.405], ["Si", 0.6667, 0.1667, 0.405], ["Si", 0.8333, 0.5, 0.405], ["Si", 0.0, 0.8333, 0.405], ["Si", 0.0, 0.3333, 0.405], ["C", 1.0, 0.5, 0.3922], ["C", 0.1667, 0.8333, 0.3922], ["C", 0.0, 0.0, 0.3922], ["C", 0.1667, 0.3333, 0.3922], ["C", 0.3333, 0.6667, 0.3922], ["C", 0.3333, 0.1667, 0.3922], ["C", 0.5, 0.5, 0.3922], ["C", 0.6667, 0.8333, 0.3922], ["C", 0.5, 1.0, 0.3922], ["C", 0.6667, 0.3333, 0.3922], ["C", 0.8333, 0.6667, 0.3922], ["C", 0.8333, 0.1667, 0.3922], ["Si", 1.0, 0.5, 0.3536], ["Si", 0.1667, 0.8333, 0.3536], ["Si", 0.0, 0.0, 0.3536], ["Si", 0.1667, 0.3333, 0.3536], ["Si", 0.3333, 0.6667, 0.3536], ["Si", 0.3333, 0.1667, 0.3536], ["Si", 0.5, 0.5, 0.3536], ["Si", 0.6667, 0.8333, 0.3536], ["Si", 0.5, 1.0, 0.3536], ["Si", 0.6667, 0.3333, 0.3536], ["Si", 0.8333, 0.6667, 0.3536], ["Si", 0.8333, 0.1667, 0.3536], ["C", 0.1667, 0.6667, 0.3407], ["C", 0.3333, 0.0, 0.3407], ["C", 0.1667, 0.1667, 0.3407], ["C", 0.3333, 0.5, 0.3407], ["C", 0.5, 0.8333, 0.3407], ["C", 0.5, 0.3333, 0.3407], ["C", 0.6667, 0.6667, 0.3407], ["C", 0.8333, 0.0, 0.3407], ["C", 0.6667, 0.1667, 0.3407], ["C", 0.8333, 0.5, 0.3407], ["C", 0.0, 0.8333, 0.3407], ["C", 0.0, 0.3333, 0.3407], ["H", 0.1667, 0.6667, 0.3189], ["H", 0.3333, 0.0, 0.3189], ["H", 0.1667, 0.1667, 0.3189], ["H", 0.3333, 0.5, 0.3189], ["H", 0.5, 0.8333, 0.3189], ["H", 0.5, 0.3333, 0.3189], ["H", 0.6667, 0.6667, 0.3189], ["H", 0.8333, 0.0, 0.3189], ["H", 0.6667, 0.1667, 0.3189], ["H", 0.8333, 0.5, 0.3189], ["H", 0.0, 0.8333, 0.3189], ["H", 0.0, 0.3333, 0.3189], ["Si", 0.998, 0.4991, 0.9999], ["Si", 0.17, 0.8312, 0.9993], ["Si", 0.0008, 0.0019, 0.9996], ["Si", 0.1668, 0.3315, 0.0016], ["Si", 0.3311, 0.663, 0.0023], ["Si", 0.3272, 0.1648, 0.999], ["Si", 0.5026, 0.5052, 0.998], ["Si", 0.6705, 0.8337, 0.0003], ["Si", 0.4993, 0.9958, 0.0], ["Si", 0.6667, 0.3314, 0.0001], ["Si", 0.8355, 0.6638, 0.9998], ["Si", 0.8329, 0.1618, 0.9993], ["C", 0.1648, 0.6647, 0.0134], ["C", 0.3341, 0.0008, 0.0119], ["C", 0.1654, 0.165, 0.0138], ["C", 0.335, 0.4985, 0.013], ["C", 0.5013, 0.8313, 0.0131], ["C", 0.4984, 0.3334, 0.0106], ["C", 0.669, 0.6663, 0.0123], ["C", 0.8346, 0.9991, 0.0133], ["C", 0.6662, 0.164, 0.0118], ["C", 0.8316, 0.4973, 0.0136], ["C", 0.0026, 0.8336, 0.0112], ["C", 0.9985, 0.3316, 0.0121], ["Si", 0.1657, 0.6663, 0.0515], ["Si", 0.3333, 0.0002, 0.0509], ["Si", 0.1662, 0.1659, 0.0517], ["Si", 0.3341, 0.4996, 0.0515], ["Si", 0.5006, 0.8332, 0.0515], ["Si", 0.4995, 0.3337, 0.0505], ["Si", 0.6669, 0.6662, 0.051], ["Si", 0.8338, 1.0, 0.0514], ["Si", 0.6666, 0.166, 0.051], ["Si", 0.8329, 0.4995, 0.0515], ["Si", 0.0007, 0.8335, 0.0507], ["Si", 0.9992, 0.3327, 0.0511], ["C", 0.1667, 0.5, 0.0641], ["C", 0.3333, 0.8333, 0.0641], ["C", 0.1667, 1.0, 0.0641], ["C", 0.3333, 0.3333, 0.0641], ["C", 0.5, 0.6667, 0.0641], ["C", 0.5, 0.1667, 0.0641], ["C", 0.6667, 0.5, 0.0641], ["C", 0.8333, 0.8333, 0.0641], ["C", 0.6667, 1.0, 0.0641], ["C", 0.8333, 0.3333, 0.0641], ["C", 0.0, 0.6667, 0.0641], ["C", 0.0, 0.1667, 0.0641], ["Si", 0.1667, 0.5, 0.1027], ["Si", 0.3333, 0.8333, 0.1027], ["Si", 0.1667, 1.0, 0.1027], ["Si", 0.3333, 0.3333, 0.1027], ["Si", 0.5, 0.6667, 0.1027], ["Si", 0.5, 0.1667, 0.1027], ["Si", 0.6667, 0.5, 0.1027], ["Si", 0.8333, 0.8333, 0.1027], ["Si", 0.6667, 1.0, 0.1027], ["Si", 0.8333, 0.3333, 0.1027], ["Si", 0.0, 0.6667, 0.1027], ["Si", 0.0, 0.1667, 0.1027], ["C", 0.1667, 0.6667, 0.1156], ["C", 0.3333, 0.0, 0.1156], ["C", 0.1667, 0.1667, 0.1156], ["C", 0.3333, 0.5, 0.1156], ["C", 0.5, 0.8333, 0.1156], ["C", 0.5, 0.3333, 0.1156], ["C", 0.6667, 0.6667, 0.1156], ["C", 0.8333, 0.0, 0.1156], ["C", 0.6667, 0.1667, 0.1156], ["C", 0.8333, 0.5, 0.1156], ["C", 0.0, 0.8333, 0.1156], ["C", 0.0, 0.3333, 0.1156], ["Si", 0.1667, 0.6667, 0.1541], ["Si", 0.3333, 0.0, 0.1541], ["Si", 0.1667, 0.1667, 0.1541], ["Si", 0.3333, 0.5, 0.1541], ["Si", 0.5, 0.8333, 0.1541], ["Si", 0.5, 0.3333, 0.1541], ["Si", 0.6667, 0.6667, 0.1541], ["Si", 0.8333, 0.0, 0.1541], ["Si", 0.6667, 0.1667, 0.1541], ["Si", 0.8333, 0.5, 0.1541], ["Si", 0.0, 0.8333, 0.1541], ["Si", 0.0, 0.3333, 0.1541], ["C", 1.0, 0.5, 0.1668], ["C", 0.1667, 0.8333, 0.1668], ["C", 0.0, 0.0, 0.1668], ["C", 0.1667, 0.3333, 0.1668], ["C", 0.3333, 0.6667, 0.1668], ["C", 0.3333, 0.1667, 0.1668], ["C", 0.5, 0.5, 0.1668], ["C", 0.6667, 0.8333, 0.1668], ["C", 0.5, 1.0, 0.1668], ["C", 0.6667, 0.3333, 0.1668], ["C", 0.8333, 0.6667, 0.1668], ["C", 0.8333, 0.1667, 0.1668], ["Si", 1.0, 0.5, 0.2055], ["Si", 0.1667, 0.8333, 0.2055], ["Si", 0.0, 0.0, 0.2055], ["Si", 0.1667, 0.3333, 0.2055], ["Si", 0.3333, 0.6667, 0.2055], ["Si", 0.3333, 0.1667, 0.2055], ["Si", 0.5, 0.5, 0.2055], ["Si", 0.6667, 0.8333, 0.2055], ["Si", 0.5, 1.0, 0.2055], ["Si", 0.6667, 0.3333, 0.2055], ["Si", 0.8333, 0.6667, 0.2055], ["Si", 0.8333, 0.1667, 0.2055], ["C", 0.1667, 0.6667, 0.2183], ["C", 0.3333, 0.0, 0.2183], ["C", 0.1667, 0.1667, 0.2183], ["C", 0.3333, 0.5, 0.2183], ["C", 0.5, 0.8333, 0.2183], ["C", 0.5, 0.3333, 0.2183], ["C", 0.6667, 0.6667, 0.2183], ["C", 0.8333, 0.0, 0.2183], ["C", 0.6667, 0.1667, 0.2183], ["C", 0.8333, 0.5, 0.2183], ["C", 0.0, 0.8333, 0.2183], ["C", 0.0, 0.3333, 0.2183], ["H", 0.1667, 0.6667, 0.2402], ["H", 0.3333, 0.0, 0.2402], ["H", 0.1667, 0.1667, 0.2402], ["H", 0.3333, 0.5, 0.2402], ["H", 0.5, 0.8333, 0.2402], ["H", 0.5, 0.3333, 0.2402], ["H", 0.6667, 0.6667, 0.2402], ["H", 0.8333, 0.0, 0.2402], ["H", 0.6667, 0.1667, 0.2402], ["H", 0.8333, 0.5, 0.2402], ["H", 0.0, 0.8333, 0.2402], ["H", 0.0, 0.3333, 0.2402], ["O", 0.8875, 0.5566, 0.6358], ["O", 0.1961, 0.8276, 0.9658], ["O", 0.6772, 0.3349, 0.9661], ["O", 0.9331, 0.835, 0.8033], ["Nb", 0.7904, 0.198, 0.6723], ["Nb", 0.8176, 0.9965, 0.9394], ["O", 0.8389, 0.6494, 0.9665], ["Nb", 0.0094, 0.8671, 0.8386], ["Sc", 0.8938, 0.0056, 0.7199], ["O", 0.3998, 0.2437, 0.7035], ["O", 0.6978, 0.0412, 0.9153], ["Nb", 0.9857, 0.1466, 0.6178], ["O", 0.6857, 0.8416, 0.9669], ["O", 0.9337, 0.2945, 0.6389], ["O", 0.7548, 0.8113, 0.9207], ["O", 0.8348, 0.1853, 0.5927], ["O", 0.0941, 0.1866, 0.7251], ["O", 0.2012, 0.0318, 0.8257], ["O", 0.4841, 0.5137, 0.8986], ["O", 0.1403, 0.1758, 0.6374], ["Nb", 0.1024, 0.8848, 0.6862], ["O", 0.171, 0.3246, 0.9684], ["O", 0.4483, 0.8929, 0.8635], ["O", 0.7178, 0.3275, 0.6516], ["O", 0.4974, 0.7876, 0.6403], ["O", 0.1912, 0.9839, 0.7224], ["O", 0.3308, 0.6635, 0.5914], ["O", 0.6978, 0.5218, 0.9226], ["O", 0.9479, 0.9107, 0.6925], ["O", 0.8064, 0.0252, 0.6384], ["O", 0.8925, 0.3787, 0.8359], ["Nb", 0.5815, 0.0494, 0.887], ["O", 0.0469, 0.8711, 0.6461], ["O", 0.8224, 0.8676, 0.75], ["Nb", 0.8154, 0.486, 0.9444], ["O", 0.1711, 0.847, 0.5911], ["O", 0.9839, 0.5019, 0.967], ["O", 0.6669, 0.5403, 0.7529], ["O", 0.3956, 0.9283, 0.9109], ["O", 0.1621, 0.693, 0.637], ["Nb", 0.0402, 0.7454, 0.6197], ["O", 0.0399, 0.6968, 0.6915], ["O", 0.7273, 0.5614, 0.8019], ["O", 0.8736, 0.6899, 0.5931], ["O", 0.3119, 0.2278, 0.9133], ["O", 0.2966, 0.1594, 0.9659], ["O", 0.1851, 0.391, 0.9212], ["O", 0.1834, 0.679, 0.9177], ["O", 0.934, 0.9618, 0.8539], ["O", 0.0661, 0.2303, 0.8219], ["O", 0.5158, 0.9953, 0.5935], ["O", 0.5095, 0.5288, 0.9642], ["Nb", 0.4503, 0.3342, 0.8844], ["O", 0.6338, 0.4298, 0.86], ["O", 0.3215, 0.1787, 0.5925], ["Nb", 0.2652, 0.7872, 0.8812], ["O", 0.4667, 0.7249, 0.9262], ["O", 0.3146, 0.4572, 0.6396], ["Nb", 0.3407, 0.3274, 0.6194], ["O", 0.3081, 0.9971, 0.6723], ["Nb", 0.5823, 0.3608, 0.7228], ["Nb", 0.8398, 0.7253, 0.7694], ["O", 0.4733, 0.4722, 0.5937], ["Nb", 0.7658, 0.4676, 0.8337], ["O", 0.0027, 0.0196, 0.9658], ["Nb", 0.5796, 0.6408, 0.9302], ["Nb", 0.3427, 0.8116, 0.9458], ["O", 0.9067, 0.6542, 0.8443], ["O", 0.5411, 0.1966, 0.8879], ["Nb", 0.8314, 0.3751, 0.6173], ["O", 0.0151, 0.3052, 0.8778], ["O", 0.7322, 0.1008, 0.8589], ["Nb", 0.2263, 0.2029, 0.8128], ["O", 0.4475, 0.28, 0.6446], ["O", 0.9781, 0.7116, 0.755], ["O", 0.4867, 0.9697, 0.9664], ["O", 0.5823, 0.0658, 0.6511], ["O", 0.4137, 0.3509, 0.8033], ["O", 0.1506, 0.3147, 0.5935], ["O", 0.6172, 0.2127, 0.6978], ["Nb", 0.2423, 0.1646, 0.7365], ["O", 0.9056, 0.3641, 0.6906], ["Sc", 0.3013, 0.6291, 0.6294], ["Nb", 0.0959, 0.4729, 0.9045], ["O", 0.4242, 0.3327, 0.7503], ["Nb", 0.4837, 0.1605, 0.6679], ["Sc", 0.8617, 0.5173, 0.6775], ["O", 0.7044, 0.5056, 0.6991], ["Nb", 0.1763, 0.2019, 0.9415], ["O", 0.9087, 0.4313, 0.9151], ["O", 0.9842, 0.0151, 0.5918], ["O", 0.8263, 0.138, 0.9659], ["O", 0.6817, 0.3358, 0.5924], ["O", 0.6324, 0.2856, 0.7532], ["O", 0.1497, 0.8501, 0.8679], ["Nb", 0.6145, 0.9418, 0.6204], ["O", 0.9897, 0.5001, 0.5926], ["O", 0.7815, 0.066, 0.6965], ["O", 0.9973, 0.1028, 0.9208], ["O", 0.1894, 0.1412, 0.7757], ["Nb", 0.5818, 0.386, 0.7816], ["O", 0.3301, 0.2859, 0.8561], ["O", 0.1892, 0.591, 0.8715], ["Nb", 0.9217, 0.23, 0.8468], ["O", 0.6451, 0.3032, 0.8084], ["O", 0.3253, 0.6639, 0.969], ["O", 0.6659, 0.8509, 0.5927]]}, "definitions": "The barrier for holes is the channel's valence edge less the insulator's, and that for electrons is the insulator's conduction edge less the channel's. By our own rule, the glass's valence edge passes over one filled level for every 20 anions, which in oxides usually puts it 0.2 to 0.7 eV under the highest, and with nitrogen can put it further. Its conduction edge passes over up to as many empty levels that are spread over fewer than ten atoms.", "run_times": ["r²SCAN and HSE06 on the channel's crystal (8 atoms): 8 s on 16 vCPUs (Intel Xeon).", "melt, quench and vibrations of the glass with PET-MAD, 6 runs (102 atoms): 826 to 1,678 s each on 4 vCPUs (AMD EPYC, Intel Xeon).", "r²SCAN relaxation of the glass in the DFT code, 6 runs (102 atoms): 285 to 1,384 s each on 16 vCPUs (AMD EPYC, Intel Xeon).", "levels of the glass in the DFT code, once with HSE06 and twice with dielectric-dependent PBE0, 6 runs (102 atoms): 397 to 755 s each on 16 vCPUs (AMD EPYC, Intel Xeon).", "melt and quench of the insulator on the channel with PET-MAD, 10 runs (275 atoms): 909 to 4,362 s each on 16 vCPUs (AMD EPYC, Intel Xeon).", "r²SCAN relaxation of the stack in the DFT code, 10 runs (371 atoms): 316 to 991 s each on 16 vCPUs (Intel Xeon)."]}